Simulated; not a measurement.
{"material": "amorphous GeO₂", "defect": "interstitial N", "method": "These results are calculated by density functional theory, in the hybrid HSE06 unless a key names another functional. The film is modelled by 6 periodic cells, with no surface, which were chosen from 11 for a low energy and a wide gap. First the learned potential PET-MAD-S 1.6 quenched them from the melt at about 60 K/ps, with springs to keep hot anions from pairing. r²SCAN then aged each by keeping whichever of over 100 local disturbances lowered it, and r²SCAN+rVV10 relaxed it to zero stress. Plain r²SCAN then relaxed its atoms once more. Each site is a random hollow of a cell. The film only relaxes about the defect, and isn't melted or annealed with it, so an impurity that was there during growth may be bonded otherwise. The search can move the defect by a bond or more, and to another place at each charge. Our plane-wave PAW DFT code relaxed each charge at fixed volume and spin, first in r²SCAN (500 eV) from distorted starts and from the neighbouring charges' structures, and then in HSE06 (450 eV) from the best of those, at the k-point (¼, ¼, ¼), with Γ too for the band edges. Spin–orbit coupling and zero-point motion are left out. Charged cells have Kumagai and Oba's correction, and vertical levels that of Gake et al., both in our own code, with the film's dielectric constants from perturbation theory in r²SCAN, at Γ in one to three of its cells.", "known_error": "In our tests, mostly on vacancies, H and main-group guests in oxides and nitrides, a site's thermodynamic level in HSE06 moved by 0.05 eV in VASP at the same structures (root mean square), by 0.2 in a cell four times as large, and by 0.2 with 60% more starts, which moved a mean of six sites by 0.1. Most hardly moved, and a few by 1 eV or more. Those starts moved HSE06's vertical levels by 0.4 eV, and formation energies in both HSE06 and r²SCAN by 0.2, apart from two sites in Si₃N₄. Where we compared them, HSE06's gaps of such cells lay from about 1.5 eV under measured ones (SiO₂ and AlN) to about 1 over (Nb₂O₅), so whether a level near an edge is in a real film's gap isn't settled.", "check_against_measurements": "In HSE06, eleven vertical levels in amorphous oxides were 0.9 eV from measured absorption, photoemission and detrapping energies (root mean square), which misses our bar of 0.6, though an absorption also has the attraction that these leave out. The error in a change was 1.2 eV, against 2.1 for predicting none. HSE06's thermodynamic levels in two silicate glasses failed against redox potentials in melts: under 80% of pairs were in order, and changes were worse than predicting none. A melt compensates each charge and these cells don't, and the errors follow the defect's charge, by about 1 eV for each unit.", "definitions": "A level is the Fermi level at which two relaxed charges are equal in energy, whatever barrier lies between them. A vertical level keeps the atoms of its first charge, and has no attraction between electron and hole. Each method's edges are its own highest filled and lowest empty levels of the same cell with nothing added. They can be tail states, and they and the film's own traps can lie on the miscoordinated atoms that a fast quench leaves. U is the level at which a charge gains an electron less that at which it loses one. It is given only at sites where every carrier is on or beside the defect, so its mean needn't be the difference of the mean levels. A carrier counts as spread if under about half of it lies in a sphere of 15 atoms' volume. So small a cell can't hold a shallow, hydrogen-like state. A state with no unpaired electron is spin-restricted. Each method has its own state of each charge, which is the lowest that it found, except that one with a spread carrier has to be 0.7 eV lower to count, and one with a carrier trapped elsewhere 0.5 eV. Charges that weren't tried can be lower, as the film itself can trap further carriers. A bond is any contact within 0.45 Å of the covalent radii's sum that no third atom bridges at over 80°. Formation energies have the Fermi level at the method's own valence edge, and exchange atoms with N₂ molecules. They leave out what the glass itself gained, where undoing the defect shows a gain. An atom's spin or share is that in its Voronoi cell.", "charges_tried": ["+1", "0", "−1", "−2"], "charges_left_out_as_too_large_for_the_cell": ["−3"], "site": "2 of 6", "place_angstrom": [4.39, 11.39, 5.62], "the_host_cells_atoms_by_number_of_bonds_in_r2scan": {"Ge": {"4": 36}, "O": {"2": 72}}, "structure_before_relaxing_made_from_the_r2scan_host": {"lattice_angstrom": [[11.994, -0.055, -0.457], [-0.064, 13.009, -0.021], [-0.457, 0.013, 11.754]], "positions_angstrom": {"Ge1": [7.3, 2.34, 7.74], "Ge2": [1.09, 11.44, 0.11], "Ge3": [5.47, 3.15, 1.85], "Ge4": [3.83, 7.28, 7.82], "Ge5": [9.53, 8.63, 2.75], "Ge6": [8.11, 8.25, 7.25], "Ge7": [3.83, 7.45, 4.79], "Ge8": [6.72, 4.62, 4.1], "Ge9": [0.98, 6.2, 7.11], "Ge10": [3.81, 0.71, 3.23], "Ge11": [1.48, 1.6, 10.77], "Ge12": [1.47, 12.85, 5.11], "Ge13": [7.43, 9.04, 10.18], "Ge14": [3.12, 9.73, 11.31], "Ge15": [3.67, 4.79, 3.41], "Ge16": [11.74, 3.31, 0.39], "Ge17": [9.01, 2.86, 5.45], "Ge18": [10.55, 12.72, -0.31], "Ge19": [7.4, 6.18, 11.47], "Ge20": [8.37, 11.04, 0.94], "Ge21": [4.8, 7.33, 10.65], "Ge22": [1.98, 1.33, 7.74], "Ge23": [4.63, 1.23, 11.28], "Ge24": [10.37, 5.74, 1.64], "Ge25": [10.98, 8.35, 5.73], "Ge26": [3.99, 10.48, 8.29], "Ge27": [5.05, 0.28, 8.36], "Ge28": [9.55, 2.2, 9.81], "Ge29": [11.16, 3.31, 3.51], "Ge30": [7.72, 5.34, 8.5], "Ge31": [1.89, 3.65, 5.6], "Ge32": [5.19, 11.58, 1.57], "Ge33": [1.78, 9.92, 6.02], "Ge34": [0.87, 13.34, 2.28], "Ge35": [10.55, 4.41, 7.74], "Ge36": [6.94, 7.78, 4.35], "O37": [7.86, 2.24, 9.4], "O38": [2.5, 1.13, 2.12], "O39": [5.7, 6.48, 11.89], "O40": [-1.41, 2.97, 9.07], "O41": [10.24, 8.97, 4.3], "O42": [6.8, 4.12, 2.42], "O43": [7.4, 3.29, 4.96], "O44": [4.49, 12.12, 3.08], "O45": [7.03, 4.07, 7.52], "O46": [4.67, 12.85, 0.51], "O47": [6.0, 2.44, 0.37], "O48": [1.86, 9.96, -0.32], "O49": [9.89, 4.22, 6.12], "O50": [8.22, 7.65, 10.91], "O51": [9.85, 2.27, 4.05], "O52": [0.22, 9.52, 6.7], "O53": [3.33, 0.41, 8.34], "O54": [7.82, 8.27, 2.91], "O55": [1.02, 1.81, 9.09], "O56": [7.39, 8.74, 5.74], "O57": [11.37, 11.22, -0.68], "O58": [2.59, 8.61, 5.21], "O59": [0.21, 3.27, 5.37], "O60": [2.58, 3.56, 4.01], "O61": [3.15, 2.06, 10.89], "O62": [9.46, 5.46, 8.6], "O63": [4.46, 10.11, 1.01], "O64": [5.26, 8.08, 3.99], "O65": [5.27, 11.62, 7.91], "O66": [11.98, 2.78, 2.06], "O67": [4.09, 4.27, 1.8], "O68": [0.99, 0.32, 6.7], "O69": [3.06, 6.42, 3.59], "O70": [5.6, 0.65, 9.97], "O71": [11.61, 5.08, 0.57], "O72": [0.65, 2.89, 11.63], "O73": [2.58, 10.77, 7.31], "O74": [4.51, 8.89, 7.85], "O75": [4.41, 6.71, 6.28], "O76": [2.59, 2.71, 6.87], "O77": [0.31, 13.44, 3.92], "O78": [5.04, 4.74, 4.51], "O79": [6.9, 11.31, 1.81], "O80": [9.74, 2.93, 11.39], "O81": [2.06, 7.32, 7.94], "O82": [3.62, 10.73, 9.97], "O83": [7.93, 9.41, 8.55], "O84": [9.83, 8.08, 7.01], "O85": [5.72, 8.79, 10.31], "O86": [9.55, 10.11, 1.82], "O87": [4.5, 6.4, 9.18], "O88": [2.08, 5.3, 6.12], "O89": [3.26, 7.99, 11.12], "O90": [7.21, 6.86, 7.81], "O91": [7.19, 5.08, 10.13], "O92": [11.65, 13.74, 0.64], "O93": [10.46, 4.89, 3.18], "O94": [1.53, 11.14, 4.8], "O95": [1.25, 11.67, 1.85], "O96": [-2.0, 0.58, 10.39], "O97": [11.81, 6.82, 5.54], "O98": [8.61, 1.74, 6.73], "O99": [5.07, 1.9, 3.04], "O100": [8.75, 5.49, 1.02], "O101": [12.15, 5.08, 7.77], "O102": [1.73, 12.87, -0.7], "O103": [9.11, 12.6, 0.67], "O104": [3.1, 0.61, 4.83], "O105": [7.48, 6.12, 4.56], "O106": [7.74, 10.5, 11.05], "O107": [5.89, 1.41, 7.34], "O108": [10.54, 7.45, 1.95], "N109": [4.39, 11.39, 5.62]}}, "gap_in_hse06_ev": 5.3, "gap_in_r2scan_ev": 4.03, "levels": [{"charges": "+1/0", "above_valence_edge_in_hse06_ev": 2.49, "below_conduction_edge_in_hse06_ev": 2.81, "above_valence_edge_in_r2scan_ev": 1.57}, {"charges": "0/−1", "above_valence_edge_in_hse06_ev": 4.57, "below_conduction_edge_in_hse06_ev": 0.74, "above_valence_edge_in_r2scan_ev": 3.56}, {"charges": "−1/−2", "above_valence_edge_in_hse06_ev": 5.16, "below_conduction_edge_in_hse06_ev": 0.14, "above_valence_edge_in_r2scan_ev": 3.98}], "vertical_levels": [{"from_charge": "+1", "to_charge": "0", "above_valence_edge_in_hse06_ev": 4.05, "below_conduction_edge_in_hse06_ev": 1.26}, {"from_charge": "0", "to_charge": "+1", "above_valence_edge_in_hse06_ev": 0.98, "below_conduction_edge_in_hse06_ev": 4.32}, {"from_charge": "−1", "to_charge": "0", "above_valence_edge_in_hse06_ev": 1.96, "below_conduction_edge_in_hse06_ev": 3.34}, {"from_charge": "−2", "to_charge": "−1", "above_valence_edge_in_hse06_ev": 1.98, "below_conduction_edge_in_hse06_ev": 3.32}], "u_by_charge_in_hse06_ev": {"0": 2.08, "−1": 0.6}, "states_in_hse06": [{"charge": "+1", "unpaired_electrons": 0, "carriers": "on or beside the defect", "lowest_of_the_charges_tried_at_fermi_levels": "below 2.49 eV", "formation_energy_in_hse06_ev": 0.79, "formation_energy_in_r2scan_ev": 1.62, "correction_included_in_hse06_ev": 0.37, "bonds_of_the_added_N": "O at 1.17, Ge at 2.00, Ge at 2.11 Å", "new_bonds_between_anions": ["O44–N109 at 1.17 Å"], "other_minima": [{"uncorrected_energy_over_this_in_hse06_ev": 0.27, "unpaired_electrons": 0}, {"uncorrected_energy_over_this_in_hse06_ev": 0.51, "unpaired_electrons": 2}], "unpaired_electrons_tried_in_either_method": [0, 2], "starts": {"HSE06": 4, "r²SCAN": 30}, "largest_force_ev_per_angstrom": 0.014, "relaxed_positions_of_atoms_that_moved_over_0.15_angstrom": {"Ge10": [3.66, 1.03, 3.29], "Ge32": [5.3, 11.53, 1.44], "O44": [4.69, 11.56, 4.18], "O46": [4.73, 12.98, 0.71], "N109": [4.55, 12.16, 3.18]}}, {"charge": "0", "unpaired_electrons": 1, "carriers": "on or beside the defect", "lowest_of_the_charges_tried_at_fermi_levels": "above 2.49 eV and below 4.57 eV", "formation_energy_in_hse06_ev": 3.28, "formation_energy_in_r2scan_ev": 3.19, "bonds_of_the_added_N": "O at 1.27, Ge at 1.85, Ge at 1.90 Å", "new_bonds_between_anions": ["O44–N109 at 1.27 Å"], "atoms_with_most_spin": [{"atom": "O44", "spin": 0.58, "from_the_added_atom_angstrom": 1.3, "bonds": "N at 1.27 Å"}, {"atom": "N109", "spin": 0.38}], "other_minima": [{"uncorrected_energy_over_this_in_hse06_ev": 0.23, "unpaired_electrons": 1}, {"uncorrected_energy_over_this_in_hse06_ev": 0.29, "unpaired_electrons": 1}], "unpaired_electrons_tried_in_either_method": [1, 3], "starts": {"HSE06": 3, "r²SCAN": 34}, "largest_force_ev_per_angstrom": 0.038, "relaxed_positions_of_atoms_that_moved_over_0.15_angstrom": {"O44": [4.57, 11.41, 4.27], "O46": [4.74, 12.92, 0.73], "O104": [2.99, 0.73, 4.84], "N109": [4.51, 12.09, 3.2]}}, {"charge": "−1", "unpaired_electrons": 0, "carriers": "on or beside the defect", "lowest_of_the_charges_tried_at_fermi_levels": "above 4.57 eV and below 5.16 eV", "formation_energy_in_hse06_ev": 7.85, "formation_energy_in_r2scan_ev": 6.75, "correction_included_in_hse06_ev": 0.2, "bonds_of_the_added_N": "O at 1.42, Ge at 1.81, Ge at 1.83 Å", "new_bonds_between_anions": ["O58–N109 at 1.42 Å"], "other_minima": [{"uncorrected_energy_over_this_in_hse06_ev": 1.06, "unpaired_electrons": 0}], "unpaired_electrons_tried_in_either_method": [0, 2], "starts": {"HSE06": 2, "r²SCAN": 29}, "largest_force_ev_per_angstrom": 0.045, "relaxed_positions_of_atoms_that_moved_over_0.15_angstrom": {"Ge6": [8.0, 8.43, 7.28], "Ge9": [0.95, 6.37, 6.84], "Ge25": [10.91, 8.48, 5.91], "Ge30": [7.9, 5.37, 8.42], "Ge35": [10.71, 4.45, 7.57], "O39": [5.71, 6.34, 11.8], "O52": [0.15, 9.67, 6.82], "O56": [7.22, 8.78, 5.76], "O58": [1.14, 7.6, 5.36], "O62": [9.64, 5.5, 8.47], "O83": [7.57, 9.5, 8.59], "O84": [9.67, 8.76, 7.11], "O85": [5.61, 8.77, 10.48], "O88": [2.06, 5.32, 5.94], "O91": [7.38, 5.07, 10.05], "O97": [11.23, 6.8, 6.21], "O101": [12.35, 4.91, 7.44], "N109": [2.31, 8.41, 5.31]}}, {"charge": "−2", "unpaired_electrons": 1, "carriers": "on or beside the defect", "lowest_of_the_charges_tried_at_fermi_levels": "above 5.16 eV", "formation_energy_in_hse06_ev": 13.01, "formation_energy_in_r2scan_ev": 10.73, "correction_included_in_hse06_ev": 0.84, "bonds_of_the_added_N": "Ge at 1.82, Ge at 1.90 Å", "atoms_with_most_spin": [{"atom": "N109", "spin": 0.92}], "unpaired_electrons_tried_in_either_method": [1], "starts": {"HSE06": 1, "r²SCAN": 22}, "largest_force_ev_per_angstrom": 0.034, "relaxed_positions_of_atoms_that_moved_over_0.15_angstrom": {"Ge3": [5.64, 3.13, 1.99], "Ge6": [7.98, 8.25, 7.18], "Ge7": [3.81, 7.71, 4.82], "Ge8": [6.75, 4.71, 4.22], "Ge15": [4.11, 5.06, 3.5], "Ge22": [2.07, 1.48, 7.64], "Ge31": [2.06, 3.8, 5.45], "Ge33": [1.65, 9.99, 6.13], "Ge36": [6.76, 7.52, 4.24], "O42": [7.06, 3.85, 2.64], "O43": [7.54, 3.36, 5.12], "O49": [10.17, 4.11, 6.14], "O52": [0.09, 9.6, 6.8], "O54": [7.85, 8.04, 2.9], "O55": [1.17, 1.97, 9.04], "O56": [7.3, 8.64, 5.66], "O58": [2.42, 8.64, 5.39], "O59": [0.42, 3.24, 5.24], "O60": [2.7, 3.93, 3.88], "O64": [5.79, 6.16, 3.33], "O67": [4.35, 4.31, 1.89], "O69": [3.15, 6.55, 3.69], "O76": [2.72, 2.79, 6.73], "O78": [5.11, 4.25, 4.72], "O90": [7.16, 6.9, 7.96], "O97": [11.76, 6.86, 5.69], "O99": [5.14, 1.74, 2.98], "O101": [12.15, 5.16, 7.93], "O105": [7.64, 6.08, 4.93], "N109": [5.23, 8.62, 4.11]}}]}